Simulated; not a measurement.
{"formula": "ScCrO3", "space_group": "Pnma", "property": "magnetic ground state among collinear orders", "method": {"name": "r²SCAN+U (U = 1 eV on Cr)", "program": "dft", "known_error": "On oxides and halides with a U in our tests, it told rightly whether a magnet has a net moment or is an antiferromagnet in 158 of 184, missed measured ordered moments by 0.3 μB on average, and gave an order to 10 of 11 that really have none."}, "notes": ["The moments are spins alone, and a site's is that within a sphere whose radius is about 0.4 of its atom's shortest bond.", "In our tests on oxides, the gap in r²SCAN with a U missed measured ones by 0.5 eV on average, and was about as often too wide as too narrow."], "caution": "Some of these results are doubtful; see the notes after them.", "structure": {"cell": {"a": 5.359, "b": 7.403, "c": 5.025}, "sites": [["Sc", "4c", 0.0717, 0.25, 0.4749], ["Cr", "4a", 0, 0, 0], ["O", "4c", 0.4395, 0.25, 0.6387], ["O", "8d", 0.191, 0.57, 0.6846]], "relaxed_in": "r²SCAN+U (U = 1 eV on Cr)", "starting_structure": "a calculated one from the Materials Project"}, "values": {"magnetic_order": "antiferromagnetic", "kind_of_order_is_decided_in_this_method": true, "net_moment_μB_per_formula_unit": 0.0, "site_moments_μB": {"Cr": [2.36, -2.36]}, "list_of_orders": [{"order": "the ground state's order (spins opposed in all of the Cr–Cr pairs at 3.67 Å, none at 3.71 Å and none at 5.03 Å)", "energy_meV_per_magnetic_atom": -13.4}, {"order": "spins opposed in all of the Cr–Cr pairs at 3.67 Å, half at 3.71 Å and none at 5.03 Å", "energy_meV_per_magnetic_atom": -11.7}, {"order": "spins opposed in all of the Cr–Cr pairs at 3.67 Å, all at 3.71 Å and none at 5.03 Å", "energy_meV_per_magnetic_atom": -10.2}, {"order": "spins opposed in half of the Cr–Cr pairs at 3.67 Å, none at 3.71 Å and none at 5.03 Å", "energy_meV_per_magnetic_atom": -7.0}, {"order": "parallel spins", "energy_meV_per_magnetic_atom": 0}]}, "measured": ["The measured magnetic order is antiferromagnetic, in a C-type pattern, at 1.5 K, on a powder (Ding et al., arXiv:1702.04523, 2017).", "The measured ordered moment of its Cr atoms is 2.7 μB, at 1.5 K, by neutron diffraction, on a powder (Ding et al., arXiv:1702.04523, 2017).", "A real order can be non-collinear, or repeat over a longer distance than any of the few arrangements that are calculated.", "An ordered moment that is measured by neutrons includes the orbital part, and in an antiferromagnet is lowered by zero-point fluctuations of the spins, while a calculated one is the spin within a sphere."], "ground_state": {"method": "r²SCAN+U", "program": "dft", "energy_above_hull_meV_per_atom": 23}, "notes_on_the_results": {"notes": ["By their coarse meshes of k-points, the list's energies can be several meV off.", "Spins are opposed in all of the Cr–Cr pairs at 3.67 Å and in none at 3.70 Å. The spins form alternating (100) layers, 2.7 Å apart.", "This is the lowest state found from 18 collinear starts. The list's distances and energies, per Cr, are from rougher runs with fewer k-points, on the structure relaxed from parallel spins. With the two compared states relaxed and with the full k-points, this state lies 14.3 meV per Cr below parallel spins. The list leaves out further states, from −6.7 up."]}}